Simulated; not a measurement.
{"formula": "C19H13ClN2", "space_group": "P-1", "property": "Bader charges", "method": {"name": "r²SCAN+rVV10, with Bader's analysis of the density", "program": "our DFT code", "known_error": "In our tests on over 100 crystals, our DFT code's and VASP's mean charges of an element differed by 0.01 e in the median, and by about 0.3 e at most, in perchlorates, where our DFT code's match a calculation with all the electrons."}, "notes": ["Sites are numbered by element in the order of the structure's list, and are given only where an element's atoms differ by 0.05 e or more.", "A Bader charge is not an oxidation state: in a salt it's usually smaller, and in an alloy it also counts how the atoms share the space.", "Our own script averages the atoms' charges, and gives any maximum of the density on a bond between two like atoms of a non-metal or metalloid to those atoms.", "The remaining notes are on the crystal's structure and ground state.", "In a crystal of molecules, the gap in r²SCAN+rVV10 was typically 35 to 45% narrower than by G₀W₀ in our tests."], "structure": {"cell": {"a": 3.886, "b": 11.511, "c": 15.571, "alpha": 91, "beta": 95.22, "gamma": 96.51}, "sites": [["C", "2i", 0.0179, 0.3697, 0.3666], ["C", "2i", 0.0178, 0.6088, 0.7887], ["C", "2i", 0.0478, 0.8414, 0.2112], ["C", "2i", 0.0654, 0.8328, 0.5768], ["C", "2i", 0.0752, 0.7033, 0.5578], ["C", "2i", 0.0748, 0.8472, 0.0332], ["C", "2i", 0.0941, 0.6751, 0.7171], ["C", "2i", 0.1075, 0.2466, 0.9296], ["C", "2i", 0.1244, 0.2497, 0.841], ["C", "2i", 0.1671, 0.5014, 0.2225], ["C", "2i", 0.2, 0.481, 0.3766], ["C", "2i", 0.2357, 0.937, 0.1757], ["C", "2i", 0.243, 0.9383, 0.0861], ["C", "2i", 0.2747, 0.5471, 0.3052], ["C", "2i", 0.2768, 0.792, 0.7271], ["C", "2i", 0.4284, 0.0325, 0.2287], ["C", "2i", 0.4381, 0.9728, 0.6846], ["C", "2i", 0.4376, 0.0683, 0.6305], ["C", "2i", 0.4675, 0.8532, 0.797], ["H", "2i", 0.0304, 0.8377, 0.2801], ["H", "2i", 0.0871, 0.8485, 0.964], ["H", "2i", 0.0994, 0.6444, 0.8532], ["H", "2i", 0.0982, 0.3227, 0.5001], ["H", "2i", 0.1795, 0.8852, 0.5267], ["H", "2i", 0.2014, 0.1473, 0.4201], ["H", "2i", 0.2275, 0.5511, 0.1661], ["H", "2i", 0.2699, 0.323, 0.813], ["H", "2i", 0.3386, 0.6904, 0.5427], ["H", "2i", 0.2852, 0.5162, 0.4411], ["H", "2i", 0.3892, 1.011, 0.0577], ["H", "2i", 0.418, 0.6336, 0.3148], ["H", "2i", 0.4639, 0.1837, 0.1414], ["N", "2i", 0.2645, 0.8648, 0.6593], ["N", "2i", 0.4356, 0.1499, 0.5875], ["Cl", "2i", 0.319, 0.3619, 0.9945]], "relaxed_in": "r²SCAN+rVV10", "starting_structure": "a measured one from the Crystallography Open Database"}, "values": {"mean_charges_e": {"C": 0.11, "H": 0.06, "N": -1.29, "Cl": -0.25}, "charges_of_unlike_sites_e": {"C1": -0.02, "C2": -0.02, "C3": -0.02, "C4": 0.35, "C5": 0.02, "C6": 0.0, "C7": 0.01, "C8": 0.04, "C9": 0.02, "C10": -0.03, "C11": -0.03, "C12": 0.02, "C13": -0.02, "C14": -0.03, "C15": 0.42, "C16": 0.02, "C17": 0.52, "C18": 0.9, "C19": -0.02}, "mean_basin_volumes_Å3": {"C": 10.1, "H": 6.6, "N": 16.6, "Cl": 31.4}}, "ground_state": {"method": "r²SCAN+rVV10", "program": "our DFT code", "energy_above_hull_meV_per_atom": 235, "magnetic_order": "none"}, "notes_on_the_results": {"notes": ["The remaining notes are on the crystal's structure and ground state.", "Its volume ends 7% smaller than in the measured structure from which it began. The calculation leaves out thermal and zero-point expansion."]}, "run_times": {"this_property": ["Our DFT code, r²SCAN+rVV10 single point with Bader charges (70 atoms, 64 k-points): 34 s on 16 vCPUs (AMD EPYC)."]}}